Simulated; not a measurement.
{"formula": "MgCo3In2", "space_group": "P4/mmm", "property": "plasma frequency and Fermi velocity", "method": {"name": "r²SCAN", "program": "The DFT code and BoltzTraP2 26.3.1", "known_error": "In our tests on 28 metals, its plasma frequencies missed the measured ones by 13% in the median and were mostly too high, most of all in the magnets Fe and FeSn, at 1.7 and 2.6 times the measured."}, "notes": ["BoltzTraP2 interpolated the bands from 3402 irreducible k-points. The sums over the Fermi surface are at 300 K, without spin–orbit coupling, averaged over magnetic domains. The plasma frequency is Drude's, unscreened. All electrons are taken to have one mean free path λ, which isn't calculated. Correlations that make electrons heavier are left out.", "These are the figures of the magnetic order that is given, and can change much with that order.", "The remaining notes are on the crystal's structure and ground state.", "r²SCAN puts the magnetic metals Cr, Fe and Co too low in energy beside many of their compounds, so one that has been made can seem unstable, most of all where that element is among its competing phases.", "r²SCAN can give a metal moments that are too large, or that the real one lacks, and can choose the wrong order."], "caution": "The crystal's structure or ground state is in some doubt; see the notes after the results.", "structure": {"cell": {"a": 3.154, "c": 9.191}, "sites": [["Mg", "1a", 0, 0, 0], ["Co", "1d", 0.5, 0.5, 0.5], ["Co", "2h", 0.5, 0.5, 0.1669], ["In", "2g", 0, 0, 0.3289]], "relaxed_in": "r²SCAN", "starting_structure": "a guess, made by putting other elements into a known structure and scaling its cell"}, "values": {"plasma_frequency_eV": 3.22, "rms_fermi_velocity_1e5_m_per_s": 3.86, "resistivity_times_mean_free_path_1e-16_ohm_m2": 20.1, "lowest_plasma_frequency_eV": 2.69, "highest_plasma_frequency_eV": 3.45, "resistivity_times_mean_free_path_along_best_axis_1e-16_ohm_m2": 17.4, "resistivity_times_mean_free_path_along_worst_axis_1e-16_ohm_m2": 29.3}, "ground_state": {"method": "r²SCAN", "program": "dft", "energy_above_hull_meV_per_atom": 227, "magnetic_order": "antiferromagnetic"}, "notes_on_the_results": {"notes": ["The plasma frequency is 3.45 eV in the ab plane and 2.69 along c, with a root mean square of 3.22. On their own k-mesh, these sums have 0.41 states per eV and atom at the Fermi level.", "The resistivity times λ is 17.4 × 10⁻¹⁶ Ω m² in the ab plane and 29.3 along c, with a harmonic mean of 20.1.", "The remaining notes are on the crystal's structure and ground state.", "In its magnetic order, a distortion strains the crystal by up to 1.7%, which is averaged out in the structure that is given."]}, "run_times": {"this_property": ["r²SCAN single point with band energies, 16 runs (12 atoms, 486 k-points, spin-polarised): from 23 s (bands at 84 k-points) to 56 s (bands at 320 k-points) on 16 vCPUs (AMD EPYC), summing to 11 min.", "BoltzTraP2, band interpolation and Boltzmann transport, 4 runs (12 atoms, 16 bands): from 5 s (84 irreducible k-points) to 16 s (1,252 irreducible k-points) on 4 vCPUs (AMD EPYC), summing to 34 s.", "BoltzTraP2, band interpolation and Boltzmann transport (12 atoms, 16 bands, 3,402 irreducible k-points): 49 s on 32 vCPUs (AMD EPYC).", "Together these used 3.5 vCPU-hours."]}}